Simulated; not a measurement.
{"formula": "Ca6Au5Ga", "space_group": "Immm", "property": "Bader charges", "method": {"name": "r²SCAN, with Bader's analysis of the density", "program": "our DFT code", "known_error": "In our tests on over 100 crystals, our DFT code's and VASP's mean charges of an element differed by 0.01 e in the median, and by about 0.3 e at most, in perchlorates, where our DFT code's match a calculation with all the electrons."}, "notes": ["Sites are numbered by element in the order of the structure's list, and are given only where an element's atoms differ by 0.05 e or more.", "A Bader charge is not an oxidation state: in a salt it's usually smaller, and in an alloy it also counts how the atoms share the space.", "Our own script averages the atoms' charges, and gives any maximum of the density on a bond between two like atoms of a non-metal or metalloid to those atoms.", "Electrons between the atoms, as in an electride, count as an atom's unless the density has a maximum there.", "The values leave out spin–orbit coupling."], "structure": {"cell": {"a": 5.095, "b": 7.231, "c": 15.357}, "sites": [["Ca", "4g", 0, 0.2482, 0], ["Ca", "8l", 0, 0.2503, 0.3321], ["Au", "2b", 0, 0.5, 0.5], ["Au", "4i", 0, 0, 0.1667], ["Au", "4j", 0.5, 0, 0.3376], ["Ga", "2c", 0.5, 0.5, 0]], "relaxed_in": "r²SCAN", "starting_structure": "a calculated one from the Alexandria database"}, "values": {"mean_charges_e": {"Ca": 1.38, "Au": -1.42, "Ga": -1.15}, "charges_of_unlike_sites_e": {"Au1": -1.44, "Au2": -1.37, "Au3": -1.47}, "mean_basin_volumes_Å3": {"Ca": 13.9, "Au": 33.7, "Ga": 31.1}}, "ground_state": {"method": "r²SCAN", "program": "our DFT code", "energy_above_hull_meV_per_atom": 46, "magnetic_order": "none"}, "notes_on_the_results": {"notes": ["The remaining notes are on the crystal's structure and ground state.", "The crystal's relaxation began in space group C2/m with 12 atoms in the primitive cell, and ended within 0.03 Å of the higher symmetry of space group Immm."]}, "run_times": {"this_property": ["Our DFT code, r²SCAN single point with Bader charges (12 atoms, 320 k-points): 18 s on 16 vCPUs (AMD EPYC)."]}}